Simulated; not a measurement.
{"formula": "Tl2MnV2Se6", "space_group": "C2/m", "property": "magnetic ground state among collinear orders", "method": {"name": "r²SCAN+rVV10", "program": "dft", "known_error": "On metals of V to Ni other than oxides and halides in our tests, it told rightly whether a magnet has a net moment or is an antiferromagnet in 82 of 96, made strong magnets' net moments 14% too large on average, and gave moments to 13 of 22 that have no magnetic order. Its competing phases and elements may have used any of our builds. Put on one zero, their energies agreed within 0.13 meV per atom in nine of ten, but about one magnetic run in fifty ended in another state."}, "notes": ["The moments are spins alone, and a site's is that within a sphere whose radius is about 0.4 of its atom's shortest bond.", "A label such as Se1 counts that element's sites, in the structure's order.", "The values with spin–orbit coupling rest on a further run, with no atom moved and the spins started along c. All the others leave it out.", "The polarisation is averaged over about 0.1 eV.", "Moments that are too large can reverse the polarisation's sign, as they do in iron.", "In our tests, without rVV10, r²SCAN made most magnetic metals' net moments too large, a few by over half. A weak moment can be several times too large, and even a large one may not be real.", "Without a U, r²SCAN+rVV10 can turn an insulating sulfide or selenide with moments into a metal, as r²SCAN did GaV₄S₈ in our tests, though most such metals had no gap in HSE06 either."], "caution": "Some of these results are doubtful; see the notes after them.", "values": {"magnetic_order": "ferromagnetic", "kind_of_order_is_decided_in_this_method": true, "net_moment_μB_per_formula_unit": 7.01, "magnetisation_T": 0.31, "site_moments_μB": {"Mn": 3.64, "V": 1.81, "Se1": -0.16, "Se2": -0.12}, "spin_polarisation_at_fermi_level_percent": 95, "with_spin_orbit": {"sizes_of_spin_moments_μB": {"Mn": 3.65, "V": 1.81, "Se": 0.13}, "net_spin_moment_μB_per_formula_unit": 7.03}, "without_it_on_the_same_k_points": {"sizes_of_spin_moments_μB": {"Mn": 3.64, "V": 1.81, "Se": 0.13}, "net_spin_moment_μB_per_formula_unit": 7.0}, "list_of_orders": [{"order": "parallel spins", "energy_meV_per_magnetic_atom": 0}, {"order": "spins opposed in none of the V–V pairs at 3.35 Å, none of the Mn–V pairs at 3.64 Å, none at 3.77 Å and half of the Mn–Mn pairs at 7.84 Å", "energy_meV_per_magnetic_atom": 9.1}, {"order": "spins opposed in none of the V–V pairs at 3.35 Å, none of the Mn–V pairs at 3.64 Å, none at 3.77 Å and all of the Mn–Mn pairs at 7.84 Å", "energy_meV_per_magnetic_atom": 17.3}, {"order": "spins opposed in all of the V–V pairs at 3.35 Å, half of the Mn–V pairs at 3.64 Å, none at 3.77 Å and all of the Mn–Mn pairs at 7.84 Å", "energy_meV_per_magnetic_atom": 136}, {"order": "Mn opposed to V (spins opposed in none of the V–V pairs at 3.35 Å, all of the Mn–V pairs at 3.64 Å, all at 3.77 Å and none of the Mn–Mn pairs at 7.84 Å)", "energy_meV_per_magnetic_atom": 141}]}, "structure": {"cell": {"a": 6.457, "b": 10.893, "c": 7.839, "beta": 104.81}, "sites": [["Tl", "4g", 0, 0.1811, 0], ["Mn", "2c", 0, 0, 0.5], ["V", "4h", 0, 0.3462, 0.5], ["Se", "4i", 0.2696, 0, 0.3034], ["Se", "8j", 0.219, 0.1672, 0.6796]], "relaxed_in": "r²SCAN+rVV10", "starting_structure": "a calculated one from the Alexandria database"}, "ground_state": {"method": "r²SCAN+rVV10", "program": "dft", "energy_above_hull_meV_per_atom": 37}, "notes_on_the_results": {"notes": ["By their coarse meshes of k-points, the list's energies can be several meV off.", "This is the lowest state found from 14 collinear starts. The list's distances and energies, per Mn or V atom, are from rougher runs with fewer k-points, on the structure relaxed from parallel spins. With the two compared states relaxed and with the full k-points, the best other state of short period (spins opposed in none of the V–V pairs at 3.35 Å, none of Mn–V at 3.64 Å, none at 3.77 Å and all of Mn–Mn at 7.84 Å) lies 15.7 meV per Mn or V atom higher. An order that turns over less often, as with two layers up and two down, or unevenly, as with one spin in four, lies closer to parallel spins, at +8.4 meV per Mn or V atom with the full k-points, but isn't counted as the best other state. The list leaves out further states, from +66 up.", "The minority spin has a gap of 0.99 eV, with the Fermi level within 0.05 eV of its lower edge."]}}